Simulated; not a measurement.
{"formula": "Ba4Ti3O10", "space_group": "Fmm2", "property": "surface energy and band edges", "of": {"face": "(0 1 0)", "termination": "BaO, with TiO2 at 1.91 Å beneath it as cut"}, "method": {"name": "r²SCAN on a slab, with HSE06 for the band edges that are marked so", "program": "dft", "known_error": "In our tests on ten faces, ionisation energies were on average 0.4 eV off in HSE06 and 0.8 in r²SCAN, and up to 1.1 and 1.7 too low (MgO), and seven faces' affinities 0.3 and 0.4 eV off on average, and up to 0.9 and 1.2; the surface energy is untested."}, "notes": ["The cut breaks 12.3 Ba–O (2.77 Å) bonds per nm², for the two new faces together.", "The slab is bare and stoichiometric. A learned potential (PET-OMat) chose its cut and starting positions, from which r²SCAN relaxed it, with its middle held. A reconstruction may have been missed.", "The remaining notes are on the crystal's structure and ground state.", "The gap in r²SCAN is typically 20 to 30% too narrow, by our tests."], "structure": {"cell": {"a": 5.701, "b": 29.168, "c": 5.722}, "sites": [["Ba", "8c", 0, 0.0677, 0], ["Ba", "8c", 0, 0.2016, 0.0016], ["Ti", "4a", 0, 0, 0.4855], ["Ti", "8c", 0, 0.1374, 0.4879], ["O", "8c", 0, 0.068, 0.5158], ["O", "8c", 0, 0.2036, 0.5152], ["O", "8d", 0.244, 0, 0.2691], ["O", "16e", 0.2446, 0.1369, 0.2669]], "relaxed_in": "r²SCAN", "starting_structure": "a calculated one from the Materials Project", "slab": {"atoms": 34, "thickness_A": 29.2, "surface_cell": {"a": 4.04, "b": 4.04, "gamma": 90.2}}}, "values": {"surface_energy_J_per_m2": 0.42, "ionisation_energy_eV": 3.26, "electron_affinity_eV": 0.53, "ionisation_energy_hse06_eV": 3.93, "electron_affinity_hse06_eV": 0.08, "tensile_surface_stress_averaged_over_directions_N_per_m": 1.3, "outer_atoms_move_out_from_slab_middle_A": {"Ba": -0.01, "O": -0.02}}, "ground_state": {"method": "r²SCAN", "program": "dft", "energy_above_hull_meV_per_atom": 3, "magnetic_order": "none"}, "run_times": {"this_property": ["The learned potential PET-OMat, first guess at the structure, which DFT may not use (17 atoms): 9 s on 4 vCPUs (Intel Xeon).", "The learned potential PET-OMat, screening and relaxations of candidate slabs, 4 runs: from 85 s (at most 128 atoms, 1 face) to 4.2 min (at most 128 atoms, 13 faces) on 16 vCPUs (AMD EPYC), summing to 11 min.", "r²SCAN relaxation in a fixed cell (17 atoms, 16 k-points, cell with vacuum, 6 steps): 19 s on 4 vCPUs (AMD EPYC).", "r²SCAN relaxation in a fixed cell, 5 runs (cell with vacuum): from 15 s (34 atoms, 16 k-points, 2 steps) to 2.7 min (102 atoms, 9 k-points, 7 steps) on 16 vCPUs (AMD EPYC), summing to 7.0 min.", "r²SCAN single point, 6 runs: from 12 s (17 atoms, 9 k-points, cell with vacuum) to 39 s (34 atoms, 25 k-points, cell with vacuum) on 4 vCPUs (AMD EPYC), summing to 2.5 min.", "r²SCAN single point, 6 runs (cell with vacuum): from 21 s (68 atoms, 3 k-points) to 91 s (102 atoms, 8 k-points) on 16 vCPUs (AMD EPYC), summing to 5.0 min.", "r²SCAN single point with band energies, 3 runs (cell with vacuum): from 46 s (34 atoms, 25 k-points, bands at 34 k-points) to 3.5 min (102 atoms, 8 k-points, bands at 18 k-points) on 16 vCPUs (AMD EPYC), summing to 7.5 min.", "r²SCAN single point with band energies, 2 runs (17 atoms, bands at 1 k-point): 9 s (25 k-points) and 16 s (49 k-points) on 4 vCPUs (AMD EPYC).", "HSE06 single point with band energies (17 atoms, 49 k-points, bands at 4 k-points): 38 s on 16 vCPUs (AMD EPYC).", "HSE06 single point, 3 runs (cell with vacuum): from 39 s (17 atoms, 9 k-points) to 81 min (68 atoms, 3 k-points) on 16 vCPUs (AMD EPYC), summing to 1.7 h.", "Together these used 36 vCPU-hours.", "These runs were for 3 cuts of its faces together."]}}